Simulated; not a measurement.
{"material": "Bi₂Te₂Se on GaS", "family": "stacked monolayers of unlike semiconductors", "design": {"first": "GaS", "second": "Bi2Te2Se"}, "what": "The band offsets of one monolayer on another. The barrier for an electron is the second sheet's conduction edge less the first's, and for a hole the first's valence edge less the second's. Where a sheet's two faces are of different elements, the one named last faces the other sheet. A polar sheet's free structure may be given either way up. No sheet's stability was tested. Structures are Cartesian, in Å.", "method": "The programs are VASP 6.6.1 (our patched build r9) and our DFT code, both without spin polarisation. Each free sheet is relaxed in r²SCAN+rVV10 in VASP, within its structure type, after a rough relaxation in PBEsol. Its band edges against the vacuum are from HSE06 in VASP, plus a shift by spin–orbit coupling. Its r²SCAN edges, which are given for comparison, are also VASP's, without the coupling. For GaS, the spin–orbit shift is from r²SCAN in VASP. For Bi₂Te₂Se, the spin–orbit shift is the difference between HSE06's bands with and without the coupling, in our DFT code. That sheet's bands are then interpolated onto a finer k-mesh, with the help of r²SCAN's bands with the coupling, also from our DFT code. A slightly strained common cell gives the spacing, the binding and the dipole that joining makes, which is added to the offsets. The stack is relaxed in r²SCAN+rVV10 in VASP, with no dipole correction. Its binding and dipole are from single points in r²SCAN+rVV10 in our DFT code, with a dipole correction and without spin–orbit coupling. The common cell stands for a twisted or incommensurate stack, on which the spacing and binding depend. The sheets' mixing of states and screening of each other are left out, as are excitons, and an alloy is one ordered cell. The check against measurements used only VASP, with spin–orbit shifts from r²SCAN, so the steps in our DFT code are untested against measurement.", "check_against_measurements": {"summary": "No barrier for electrons was scored against a measurement in this family. Five between dichalcogenides of Mo, W or Pt were missed by 0.07 eV on average (Baranowski 2017, Li 2021, Catanzaro 2023, Zhao 2024, Zhang 2025). The one that was found for another sheet, from MoS₂ into BN, is converted from two measurements for holes that disagree (Xing 2020, Huberich 2026), and the calculation is 1.3 eV under their mean. The barrier for holes failed its check, mostly through doubtful measurements that it missed by up to 2.8 eV, as from WSe₂ into SnS₂ (Zribi 2019). It was 0.4 to 0.5 eV too small into BN from three dichalcogenides (Ulstrup 2019, Sushko 2020, Magorrian 2022), and 0.4 too large from MoSe₂ into PbI₂ (Xiao 2020). From WS₂ into GaS it is 0.97 eV, against 0.58 for stoichiometric GaS and 0.92 for a sulphur-poor film (Lu 2021). The least change below is a guess from those misses. No binding energy was checked.", "properties": {"barrier for electrons": {"bar": "unchecked", "least_change_taken_as_resolved": "0.6 eV"}}, "failed": {"barrier for holes": "an error in a change of 1.12 eV, against a bar of 0.35 and 1.07 for predicting no change, mostly through three doubtful measurements among nine"}}, "first": {"name": "GaS", "formula": "GaS", "structure_type": "like GaSe, with pairs of bonded cations", "edges_against_the_facing_vacuum_eV": {"r2SCAN": {"valence": -6.477, "conduction": -3.628}, "HSE06": {"valence": -6.811, "conduction": -3.51}, "HSE06_with_spin_orbit_shift": {"valence": -6.807, "conduction": -3.509}}, "edges_in_this_cell's_zone": ["0.34 Å⁻¹ from Γ", "M"], "gap_eV": 3.297, "least_direct_gap_eV": 3.82, "vacuum_rise_from_far_to_facing_side_eV": 0.0, "before_relaxing": {"symbols": ["S", "Ga", "Ga", "S"], "cell": [[3.4958, 0.0, 0.0], [-1.7479, 3.027452, 0.0], [0.0, 0.0, 18.517846]], "positions": [[0.0, 2.018301, 7.0], [0.0, 0.0, 8.038923], [0.0, 0.0, 10.478923], [0.0, 2.018301, 11.517846]]}, "relaxed": {"symbols": ["S", "Ga", "Ga", "S"], "cell": [[3.574396, 0.0, 0.0], [-1.787198, 3.095518, 0.0], [0.0, 0.0, 18.595889]], "positions": [[-0.0, 2.063679, 7.0], [-0.0, 0.0, 8.078039], [-0.0, 0.0, 10.51785], [-0.0, 2.063679, 11.595889]]}}, "second": {"name": "Bi2Te2Se", "formula": "Bi2Te2Se", "structure_type": "five planes, like Bi₂Te₃", "edges_against_the_facing_vacuum_eV": {"r2SCAN": {"valence": -5.644, "conduction": -4.463}, "HSE06": {"valence": -5.813, "conduction": -4.451}, "HSE06_with_spin_orbit_shift": {"valence": -5.609, "conduction": -5.103}}, "edges_in_this_cell's_zone": ["0.14 Å⁻¹ from Γ", "Γ"], "gap_eV": 0.506, "least_direct_gap_eV": 0.747, "vacuum_rise_from_far_to_facing_side_eV": 0.0, "before_relaxing": {"symbols": ["Te", "Bi", "Se", "Bi", "Te"], "cell": [[4.5, 0.0, 0.0], [-2.25, 3.897114, 0.0], [0.0, 0.0, 19.19308]], "positions": [[0.0, 0.0, 7.0], [0.0, 2.598076, 8.5], [2.25, 1.299038, 9.59654], [0.0, 0.0, 10.69308], [0.0, 2.598076, 12.19308]]}, "relaxed": {"symbols": ["Te", "Bi", "Se", "Bi", "Te"], "cell": [[4.287766, 0.0, 0.0], [-2.143883, 3.713314, 0.0], [0.0, 0.0, 21.246226]], "positions": [[0.0, 0.0, 7.0], [0.0, 2.475543, 8.760946], [2.143883, 1.237771, 10.623113], [-0.0, 0.0, 12.48528], [0.0, 2.475543, 14.246226]]}}, "alignment": "type I, with both carriers lowest in Bi₂Te₂Se", "barriers_from_first_into_second_eV": {"electron": -1.561, "hole": -1.23}, "stack": {"principal_strains": [[0.0196, 0.0196], [-0.0185, -0.0185]], "spacing_A": 3.548, "rigid_binding_meV_per_A2": 12.5, "rise_of_second_sheet_by_the_dipole_eV": 0.032, "before_relaxing": {"symbols": ["S", "Ga", "Ga", "S", "S", "Ga", "Ga", "S", "S", "Ga", "Ga", "S", "S", "Ga", "Ga", "S", "Te", "Bi", "Se", "Bi", "Te", "Te", "Bi", "Se", "Bi", "Te", "Te", "Bi", "Se", "Bi", "Te"], "cell": [[7.289034, 0.0, 0.0], [-3.644517, 6.312489, 0.0], [0.0, 0.0, 29.334115]], "positions": [[-0.0, 2.104163, 7.0], [0.0, 0.0, 8.078039], [0.0, 0.0, 10.51785], [-0.0, 2.104163, 11.595889], [-1.822259, 5.260408, 7.0], [-1.822259, 3.156244, 8.078039], [-1.822259, 3.156244, 10.51785], [-1.822259, 5.260408, 11.595889], [3.644517, 2.104163, 7.0], [3.644517, 0.0, 8.078039], [3.644517, 0.0, 10.51785], [3.644517, 2.104163, 11.595889], [1.822258, 5.260408, 7.0], [1.822258, 3.156244, 8.078039], [1.822258, 3.156244, 10.51785], [1.822258, 5.260408, 11.595889], [3.954517, 2.274163, 22.334115], [2.739678, 0.17, 20.573169], [1.524839, 2.274163, 18.711002], [3.954517, 2.274163, 16.848835], [2.739678, 0.17, 15.087889], [0.31, 4.378326, 22.334115], [-0.904839, 2.274163, 20.573169], [-2.119678, 4.378326, 18.711002], [0.31, 4.378326, 16.848835], [-0.904839, 2.274163, 15.087889], [0.31, 0.17, 22.334115], [2.739678, 4.378326, 20.573169], [5.169356, 0.17, 18.711002], [0.31, 0.17, 16.848835], [2.739678, 4.378326, 15.087889]]}, "relaxed": {"symbols": ["S", "Ga", "Ga", "S", "S", "Ga", "Ga", "S", "S", "Ga", "Ga", "S", "S", "Ga", "Ga", "S", "Te", "Bi", "Se", "Bi", "Te", "Te", "Bi", "Se", "Bi", "Te", "Te", "Bi", "Se", "Bi", "Te"], "cell": [[7.289034, 0.0, 0.0], [-3.644517, 6.312489, 0.0], [0.0, 0.0, 29.419992]], "positions": [[0.00174, 2.104284, 7.004384], [5e-06, -0.002002, 8.041626], [0.000954, -0.005982, 10.470365], [0.012423, 2.101801, 11.494928], [-1.82211, 5.259078, 7.001299], [5.465926, 3.155022, 8.04307], [5.462245, 3.154028, 10.474946], [-1.826978, 5.253013, 11.518667], [3.645158, 2.103888, 7.0], [3.6413, 0.001904, 8.043598], [3.637445, 0.005503, 10.47662], [3.646272, 2.105742, 11.53336], [1.819804, 5.261977, 7.00212], [1.825958, 3.158137, 8.042296], [1.832969, 3.159316, 10.472296], [1.814032, 5.268242, 11.509241], [3.953784, 2.27381, 22.419992], [2.740037, 0.171007, 20.626363], [1.518352, 2.273124, 18.743361], [3.953394, 2.274031, 16.856891], [2.746331, 0.178406, 15.056603], [0.30993, 4.378059, 22.418461], [-0.904381, 2.27369, 20.62552], [-2.116694, 4.383466, 18.739123], [0.309584, 4.380726, 16.858568], [-0.921485, 2.276914, 15.069908], [0.309817, 0.169968, 22.418058], [2.738559, 4.37799, 20.625373], [5.174033, 0.165235, 18.739385], [0.310938, 0.167995, 16.857932], [2.749376, 4.367333, 15.0604]]}}, "run_times": ["HSE06 bands of a free sheet in our DFT code, on 12×12 k-points (5 atoms): 20 s on 16 vCPUs (Intel Xeon).", "HSE06 bands of a free sheet with spin–orbit coupling in our DFT code, on 12×12 k-points (5 atoms): 940 s on 16 vCPUs (Intel Xeon).", "r²SCAN bands of a free sheet with spin–orbit coupling in our DFT code, on 24×24 k-points (5 atoms): 44 s on 16 vCPUs (AMD EPYC).", "single point in r²SCAN+rVV10, in our DFT code, 3 runs (15 to 31 atoms): 11 to 17 s each on 8 vCPUs (AMD EPYC)."]}